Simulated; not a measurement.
{"formula": "PbGaF5", "space_group": "I4/m", "property": "spin–orbit splittings at the band edges", "method": {"name": "r²SCAN with spin–orbit coupling", "program": "dft", "known_error": "In our tests on 11 semiconductors with no atom heavier than tellurium, r²SCAN's split-off energies were typically 5% under the measured ones (in Carrier and Wei, arXiv:cond-mat/0403409), while its gaps are usually too narrow, and its spin splittings have had only one test against measurement (Sakano et al., arXiv:1205.3005)."}, "notes": ["The bands, and so the gap, were made self-consistent with spin–orbit coupling, with no atom moved.", "The crystal has an inversion, which with time reversal keeps every level twofold, so no band's spins are split.", "Coordinates of k are in the reciprocal axes of the conventional cell.", "The remaining notes are on the crystal's structure and ground state.", "Without spin–orbit coupling, the gap in r²SCAN of a halide of Tl or Pb is typically about 10% too narrow.", "With spin–orbit coupling a gap in r²SCAN is usually too narrow, so it needn't be nearer the real one than the gap without."], "caution": "The crystal's structure or ground state is in some doubt; see the notes after the results.", "structure": {"cell": {"a": 14.483, "c": 7.401}, "sites": [["Pb", "8h", 0.0485, 0.2249, 0], ["Pb", "8h", 0.2598, 0.429, 0], ["Ga", "4c", 0, 0.5, 0], ["Ga", "4e", 0, 0, 0.2518], ["Ga", "8h", 0.1839, 0.6658, 0], ["F", "2a", 0, 0, 0], ["F", "2b", 0, 0, 0.5], ["F", "4d", 0, 0.5, 0.25], ["F", "8h", 0.0633, 0.3852, 0], ["F", "8h", 0.12, 0.5471, 0], ["F", "8h", 0.2278, 0.2583, 0], ["F", "16i", 0.0451, 0.8787, 0.2465], ["F", "16i", 0.0974, 0.7078, 0.1729], ["F", "16i", 0.1063, 0.2423, 0.3249]], "relaxed_in": "r²SCAN", "starting_structure": "a calculated one from the Materials Cloud three-dimensional crystals database, as copied in the data set Massive Atomic Diversity"}, "values": {"r²SCAN_gap_without_the_coupling_eV": 5.4, "r²SCAN_gap_with_the_coupling_eV": 5.0, "valence_top_at": "near k = (0.58, 0.33, 0.42)", "conduction_bottom_at": "Γ", "valence_spin_splitting_meV": 0, "valence_spin_splitting_coefficient_α_eV_Å": 0, "conduction_spin_splitting_meV": 0, "conduction_spin_splitting_coefficient_α_eV_Å": 0}, "ground_state": {"method": "r²SCAN", "program": "dft", "energy_above_hull_meV_per_atom": 11, "magnetic_order": "none"}, "notes_on_the_results": {"notes": ["Without the coupling, neither edge is a threefold level that lies clear of the other bands, so no split-off energy is given.", "The remaining notes are on the crystal's structure and ground state.", "The crystal lies 11 meV per atom above another structure of this formula, one built by analogy with a form of BaGaF₅, in space group P2_12_12_1.", "The ground state's band edges weren't searched for again with spin–orbit coupling, so its gap with that may be too wide."]}, "run_times": {"this_property": ["r²SCAN+SOC single point with band energies (56 atoms, 3×3×3 k-mesh, with a search for the band edges over many further k-points): 51 s on 16 vCPUs (Intel Xeon)."]}}